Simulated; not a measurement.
{"formula": "Cs2MgPd3F12", "space_group": "R-3m", "property": "Bader charges", "method": {"name": "r²SCAN, with Bader's analysis of the density", "program": "our DFT code", "known_error": "In our tests on over 100 crystals, our DFT code's and VASP's mean charges of an element differed by 0.01 e in the median, and by about 0.3 e at most, in perchlorates, where our DFT code's match a calculation with all the electrons."}, "notes": ["Sites are numbered by element in the order of the structure's list, and are given only where an element's atoms differ by 0.05 e or more.", "A range is over the atoms of one site, which the magnetic order or its distortion makes unlike.", "A Bader charge is not an oxidation state: in a salt it's usually smaller, and in an alloy it also counts how the atoms share the space.", "Our own script averages the atoms' charges, and gives any maximum of the density on a bond between two like atoms of a non-metal or metalloid to those atoms.", "Electrons between the atoms, as in an electride, count as an atom's unless the density has a maximum there.", "The remaining notes are on the crystal's structure and ground state.", "Without a U, r²SCAN can turn an insulating oxide or halide with moments into a metal.", "r²SCAN can give a metal moments that are too large, or that the real one lacks, and can choose the wrong order."], "caution": "The crystal's structure or ground state is in some doubt; see the notes after the results.", "values": {"mean_charges_e": {"Cs": 0.95, "Mg": 1.8, "Pd": 1.53, "F": -0.69}, "charges_of_unlike_sites_e": {"Pd": {"from": 1.49, "to": 1.61}, "F1": -0.65, "F2": {"from": -0.75, "to": -0.69}}, "mean_basin_volumes_Å3": {"Cs": 39.4, "Mg": 4.4, "Pd": 12.9, "F": 15.0}}, "structure": {"cell": {"a": 7.657, "c": 17.861}, "sites": [["Cs", "6c", 0, 0, 0.3665], ["Mg", "3a", 0, 0, 0], ["Pd", "9d", 0.5, 0, 0.5], ["F", "18h", 0.1318, 0.8682, 0.1966], ["F", "18h", 0.1257, 0.8743, 0.941]], "relaxed_in": "r²SCAN", "starting_structure": "a calculated one from the Alexandria database"}, "ground_state": {"method": "r²SCAN", "program": "our DFT code", "energy_above_hull_meV_per_atom": 31, "magnetic_order": "antiferromagnetic", "kind_of_order_is_decided_in_this_method": false}, "notes_on_the_results": {"notes": ["The remaining notes are on the crystal's structure and ground state.", "The magnetic order is undecided, since the lowest states are too close to rank with confidence.", "In its magnetic order, a distortion strains the crystal by up to 1.9% and shifts atoms by up to 0.09 Å, which is averaged out in the structure that is given."]}, "run_times": {"this_property": ["Our DFT code, r²SCAN single point with Bader charges (36 atoms, 200 k-points, spin-polarised): 3.2 min on 16 vCPUs (Intel Xeon)."]}}